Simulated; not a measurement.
{"material": "amorphous SiO₂/largely crystalline HfO₂ with an oxide layer of 75% V and 25% Nb", "family": "dipole layers between amorphous silica and largely crystalline hafnia", "design": {"dopant": "V", "codopant": "Nb", "share": 25}, "added_cations_1e14_per_cm2": {"Nb": 1.81, "V": 5.44}, "method": "Learned potentials made this structure. NEP89 quenched the two films, and PET-MAD relaxed them, and then, with every mass set to 25 u, melted the middle of the stack at 5000 K, held it at 3200 K for 4.5 ps, cooled it to 1400 K in 9 ps and then to 100 K, and relaxed it. r²SCAN at 500 eV (PAW, Γ point, dipole correction) then relaxed it for up to 12 steps, towards 0.12 eV/Å. Atoms tagged 0 stayed where the potentials put them, and those tagged 2 moved as one body. The undoped stacks' and crystalline oxides' values were calculated beforehand in the DFT code, with the same PAW files. A threshold shift is the vacuum step of a blank, which is the same stack with a layer of HfO₂, less this stack's.", "check_against_measurements": "This method missed its check: for six elements, differences between mean shifts were 0.32 V off, where 0.25 was allowed and predicting no change gives 0.44. That supports a large change's direction, and not its size. The other quantities are unchecked. No measured shift was compared for Nb. No measured shift was compared for V.", "limits": "There is no silicon channel, gate metal or fixed charge, and the layer was put at the interface by hand. The potentials have no explicit long-range electrostatics. PET-MAD's energies favour large dipoles more than r²SCAN's do, so it probably exaggerates differences between layers. The slab's free faces can set its gap. The melt's height is fixed by an assumed volume for each oxide, which the added thickness mostly repeats.", "note": "This is one small glass. Its step scatters from glass to glass by 0.6 to 1.2 V, depending on the layer, so only the mean of many is a prediction. A state's shares are as the DFT code divides it among the atoms, and another division would give other shares.", "zero_of_the_shifts": "The blank only adds HfO₂ to HfO₂, which should shift nothing, yet its vacuum step lies 0.26 ± 0.05 V from that of the stack with no layer, for an unknown cause. So the zero of these shifts is unsure by about that much, and those from the blank were mostly more negative than the measured ones.", "threshold_shift_of_all_cells_V": {"mean": -0.271, "standard_error": 0.072, "cells": 125, "mean_from_the_stack_with_no_layer": -0.012}, "r2SCAN": {"vacuum_step_hafnia_less_silica_eV": -1.902, "slab_gap_eV": 2.405, "highest_filled_state_shares": {"O": 0.94, "Si": 0.0, "Hf": 0.02, "V": 0.02, "Nb": 0.02}, "lowest_empty_state_shares": {"O": 0.23, "Si": 0.0, "Hf": 0.01, "V": 0.76, "Nb": 0.0}, "threshold_shift_V": 0.474, "largest_force_left_eV_per_angstrom": 0.097, "dopants": {"Nb": {"effective_coordination_number": 4.88, "oxygen_bond_angstrom": 1.932, "share_of_its_oxygens_on_Si": 0.4, "share_of_its_oxygens_on_Hf": 0.2}, "V": {"effective_coordination_number": 3.73, "oxygen_bond_angstrom": 1.726, "share_of_its_oxygens_on_Si": 0.27, "share_of_its_oxygens_on_Hf": 0.36}}, "Si_O_Si_bridges": 43, "oxygens_on_one_Si": 10, "O_O_bonds": 0}, "structure_from_the_learned_potentials": {"cell_angstrom": [10.5, 10.5, 30.0], "elements": "O Si Si Si O O O Si O O O Si Si O Si O Si Si Si O Si O O Si O O O Si Si O O O O O Si O O Si O O Si O O O O Si O O Si O O O O Si O Si O O O Si Si O O Si O O O O O O O O O O O O O O O Hf O O O Hf O O O Hf O O Hf O Hf O O O O Hf O O O Hf O O Hf O O Hf Hf Hf O O O Hf O Hf O O O O O Hf Hf Hf Hf O O O Hf Hf O O Hf O O O Hf Hf Hf O Hf O O O V O O O Nb V O O O O O O V O O O O O O V V O V Nb O O O O", "tags": "0011110000011011100100011010011000111010011111001101010011111000110111101221211111121212122121112112222112212112212122121212211112221222112122211111111111111111111111111111", "positions_angstrom": [[3.377, 3.662, 5.906], [4.443, 4.417, 6.89], [7.072, 6.429, 9.093], [4.131, 2.136, 11.37], [6.999, 7.906, 13.347], [10.121, 5.716, 11.141], [4.053, 10.207, 8.355], [3.452, 9.07, 7.352], [10.32, 10.194, 5.72], [0.429, 7.787, 7.003], [9.6, 4.135, 7.218], [3.729, 7.232, 11.361], [4.792, 9.934, 9.811], [0.727, 4.237, 5.262], [8.005, 2.254, 12.12], [4.52, 0.71, 10.74], [9.758, 7.203, 10.66], [1.226, 7.245, 8.352], [0.24, 4.218, 8.336], [2.415, 8.88, 16.143], [5.361, 7.169, 6.835], [0.87, 9.965, 8.175], [9.397, 2.346, 5.229], [7.434, 9.437, 13.075], [0.563, 1.222, 10.164], [4.699, 8.564, 6.448], [7.462, 1.494, 10.789], [9.644, 3.925, 5.631], [10.428, 0.563, 8.85], [2.26, 7.576, 12.018], [9.014, 10.372, 9.322], [4.219, 6.012, 6.767], [7.773, 5.666, 7.862], [6.551, 6.678, 5.842], [1.222, 2.018, 11.423], [4.948, 3.427, 10.852], [10.022, 3.657, 9.619], [0.819, 9.331, 6.675], [4.261, 2.03, 12.978], [2.749, 7.837, 8.19], [1.814, 3.294, 6.109], [8.24, 7.143, 9.998], [1.344, 1.125, 12.751], [5.549, 1.483, 17.706], [6.205, 5.794, 14.606], [0.965, 7.942, 12.952], [6.019, 4.172, 6.498], [0.948, 5.666, 8.448], [7.717, 10.469, 10.276], [6.392, 9.917, 9.528], [9.992, 1.498, 7.596], [10.094, 7.963, 12.063], [1.41, 1.772, 5.699], [4.684, 4.673, 9.857], [2.364, 9.515, 6.224], [7.235, 5.285, 6.352], [4.73, 6.838, 12.576], [2.648, 2.484, 10.881], [0.382, 7.78, 9.643], [9.874, 4.161, 11.143], [5.686, 7.128, 13.842], [4.112, 3.984, 8.415], [5.928, 7.349, 8.362], [10.37, 1.303, 6.015], [6.177, 5.34, 9.875], [5.5, 3.129, 15.388], [1.483, 3.366, 7.707], [7.985, 9.53, 11.566], [4.275, 8.562, 10.564], [8.433, 3.756, 11.695], [3.687, 5.884, 10.401], [8.346, 4.826, 5.236], [6.757, 6.95, 19.161], [3.355, 5.385, 22.953], [10.353, 0.134, 22.95], [8.73, 1.554, 21.119], [6.853, 7.913, 22.763], [5.108, 1.565, 20.742], [4.884, 4.11, 20.666], [3.325, 8.144, 20.685], [5.091, 6.795, 21.114], [1.626, 1.516, 21.178], [1.31, 6.627, 17.093], [10.354, 3.911, 24.339], [7.092, 0.74, 15.615], [8.602, 2.618, 24.71], [8.724, 4.131, 20.554], [1.604, 1.248, 23.233], [2.829, 1.674, 18.937], [5.103, 7.87, 24.719], [3.355, 3.91, 24.336], [6.744, 4.392, 19.133], [5.106, 1.247, 23.233], [0.268, 4.116, 18.633], [1.551, 6.751, 21.053], [1.568, 2.74, 16.553], [3.352, 2.659, 22.75], [8.715, 0.235, 19.477], [5.032, 9.292, 20.825], [1.608, 5.058, 24.77], [3.354, 0.132, 22.947], [8.604, 6.503, 23.25], [1.603, 2.617, 24.704], [8.643, 0.361, 17.38], [1.539, 5.685, 19.268], [8.604, 10.314, 24.767], [10.355, 5.387, 22.958], [6.83, 8.272, 20.699], [10.353, 9.167, 24.346], [1.534, 0.144, 19.669], [3.327, 6.737, 19.176], [5.104, 2.616, 24.705], [10.346, 2.663, 22.752], [8.383, 5.678, 19.133], [5.104, 5.057, 24.769], [10.281, 8.084, 20.681], [10.345, 7.914, 22.764], [8.601, 7.871, 24.725], [10.448, 0.941, 15.136], [6.853, 2.661, 22.75], [7.939, 5.615, 17.096], [8.603, 1.251, 23.236], [6.87, 2.971, 20.539], [5.106, 6.499, 23.247], [6.855, 3.91, 24.338], [1.558, 9.232, 21.098], [7.59, 1.901, 19.011], [0.177, 1.673, 19.06], [4.99, 0.1, 19.15], [3.354, 9.166, 24.342], [6.856, 5.386, 22.955], [1.605, 10.313, 24.764], [10.355, 2.991, 20.651], [5.103, 10.313, 24.765], [1.601, 7.871, 24.717], [8.606, 5.059, 24.771], [5.109, 5.658, 19.335], [3.278, 2.928, 20.591], [6.854, 9.165, 24.345], [1.58, 4.112, 20.841], [1.604, 6.5, 23.247], [6.855, 0.133, 22.95], [3.352, 7.911, 22.762], [8.516, 6.79, 21.067], [7.16, 1.632, 17.138], [4.272, 0.298, 15.225], [0.513, 3.379, 11.935], [0.905, 9.372, 13.698], [5.581, 1.633, 14.278], [10.458, 0.418, 13.64], [7.635, 3.154, 16.659], [6.879, 9.839, 19.264], [2.857, 4.126, 18.672], [7.51, 8.62, 16.273], [10.218, 6.674, 19.179], [9.244, 1.358, 12.68], [1.557, 2.916, 18.099], [6.939, 2.503, 13.28], [10.404, 9.544, 19.164], [8.724, 9.726, 14.098], [1.02, 6.994, 14.327], [10.112, 8.681, 16.262], [4.815, 8.032, 14.893], [1.062, 7.773, 15.941], [4.135, 9.28, 15.903], [8.626, 9.302, 20.96], [8.594, 9.702, 15.958], [6.479, 4.813, 16.212], [5.131, 5.399, 17.263], [4.907, 9.35, 17.36], [6.23, 10.45, 13.315], [3.18, 9.611, 19.186]]}, "structure_after_r2SCAN": {"cell_angstrom": [10.5, 10.5, 30.0], "elements": "O Si Si Si O O O Si O O O Si Si O Si O Si Si Si O Si O O Si O O O Si Si O O O O O Si O O Si O O Si O O O O Si O O Si O O O O Si O Si O O O Si Si O O Si O O O O O O O O O O O O O O O Hf O O O Hf O O O Hf O O Hf O Hf O O O O Hf O O O Hf O O Hf O O Hf Hf Hf O O O Hf O Hf O O O O O Hf Hf Hf Hf O O O Hf Hf O O Hf O O O Hf Hf Hf O Hf O O O V O O O Nb V O O O O O O V O O O O O O V V O V Nb O O O O", "tags": "0011110000011011100100011010011000111010011111001101010011111000110111101221211111121212122121112112222112212112212122121212211112221222112122211111111111111111111111111111", "positions_angstrom": [[3.377, 3.662, 5.906], [4.443, 4.417, 6.89], [7.06, 6.412, 9.089], [4.13, 2.1, 11.345], [7.006, 7.771, 13.312], [10.097, 5.675, 11.152], [4.053, 10.207, 8.355], [3.452, 9.07, 7.352], [10.32, 10.194, 5.72], [0.429, 7.787, 7.003], [9.6, 4.135, 7.218], [3.72, 7.2, 11.338], [4.797, 9.904, 9.798], [0.727, 4.237, 5.262], [8.003, 2.177, 12.119], [4.547, 0.684, 10.726], [9.747, 7.161, 10.651], [1.226, 7.245, 8.352], [0.24, 4.218, 8.336], [2.351, 8.676, 16.071], [5.361, 7.169, 6.835], [0.87, 9.965, 8.175], [9.397, 2.346, 5.229], [7.414, 9.311, 13.035], [0.533, 1.202, 10.184], [4.699, 8.564, 6.448], [7.441, 1.434, 10.789], [9.644, 3.925, 5.631], [10.428, 0.563, 8.85], [2.258, 7.54, 12.017], [9.018, 10.352, 9.313], [4.219, 6.012, 6.767], [7.773, 5.666, 7.862], [6.551, 6.678, 5.842], [1.211, 1.972, 11.443], [4.922, 3.414, 10.853], [10.026, 3.641, 9.62], [0.819, 9.331, 6.675], [4.254, 1.957, 12.954], [2.749, 7.837, 8.19], [1.814, 3.294, 6.109], [8.232, 7.112, 10.0], [1.322, 1.054, 12.758], [5.389, 1.323, 17.667], [6.144, 5.631, 14.547], [0.948, 7.872, 12.934], [6.019, 4.172, 6.498], [0.948, 5.666, 8.448], [7.715, 10.42, 10.254], [6.394, 9.866, 9.506], [9.992, 1.498, 7.596], [10.078, 7.92, 12.056], [1.41, 1.772, 5.699], [4.672, 4.658, 9.849], [2.364, 9.515, 6.224], [7.235, 5.285, 6.352], [4.724, 6.758, 12.532], [2.635, 2.412, 10.884], [0.374, 7.756, 9.649], [9.874, 4.114, 11.15], [5.683, 6.997, 13.803], [4.112, 3.984, 8.415], [5.928, 7.349, 8.362], [10.37, 1.303, 6.015], [6.163, 5.326, 9.874], [5.477, 2.915, 15.415], [1.483, 3.366, 7.707], [7.969, 9.459, 11.534], [4.268, 8.541, 10.564], [8.444, 3.68, 11.716], [3.659, 5.865, 10.37], [8.346, 4.826, 5.236], [6.556, 6.781, 19.107], [3.144, 5.237, 22.909], [10.143, -0.014, 22.906], [8.538, 1.398, 21.086], [6.642, 7.764, 22.719], [4.907, 1.406, 20.702], [4.687, 3.954, 20.617], [3.126, 7.988, 20.635], [4.89, 6.638, 21.062], [1.424, 1.35, 21.14], [1.132, 6.476, 17.04], [10.144, 3.763, 24.295], [7.035, 0.58, 15.577], [8.392, 2.469, 24.666], [8.532, 3.97, 20.505], [1.393, 1.1, 23.189], [2.636, 1.533, 18.905], [4.892, 7.722, 24.674], [3.144, 3.761, 24.292], [6.552, 4.23, 19.09], [4.895, 1.098, 23.189], [0.076, 3.964, 18.564], [1.35, 6.588, 20.998], [1.429, 2.624, 16.522], [3.142, 2.51, 22.706], [8.507, 0.07, 19.464], [4.829, 9.136, 20.779], [1.397, 4.909, 24.726], [3.143, -0.017, 22.903], [8.393, 6.355, 23.206], [1.392, 2.469, 24.66], [8.477, 0.218, 17.373], [1.344, 5.544, 19.199], [8.394, 10.166, 24.723], [10.144, 5.239, 22.913], [6.625, 8.099, 20.651], [10.142, 9.018, 24.302], [1.338, -0.012, 19.625], [3.136, 6.585, 19.124], [4.893, 2.468, 24.661], [10.136, 2.514, 22.708], [8.191, 5.514, 19.087], [4.894, 4.908, 24.724], [10.076, 7.928, 20.641], [10.134, 7.766, 22.72], [8.39, 7.723, 24.681], [10.393, 0.855, 15.121], [6.642, 2.512, 22.706], [7.79, 5.472, 17.06], [8.393, 1.102, 23.192], [6.669, 2.82, 20.495], [4.895, 6.35, 23.202], [6.645, 3.761, 24.294], [1.36, 9.075, 21.052], [7.384, 1.733, 18.992], [-0.005, 1.532, 19.018], [4.801, -0.06, 19.114], [3.143, 9.017, 24.298], [6.645, 5.237, 22.911], [1.394, 10.164, 24.72], [10.158, 2.831, 20.606], [4.892, 10.164, 24.721], [1.39, 7.722, 24.673], [8.395, 4.91, 24.727], [4.914, 5.495, 19.267], [3.083, 2.776, 20.556], [6.643, 9.016, 24.3], [1.38, 3.939, 20.774], [1.393, 6.352, 23.203], [6.644, -0.016, 22.906], [3.141, 7.762, 22.718], [8.305, 6.632, 21.021], [7.002, 1.496, 17.096], [4.199, 0.137, 15.162], [0.524, 3.347, 11.947], [0.892, 9.289, 13.707], [5.546, 1.454, 14.229], [10.433, 0.331, 13.629], [7.563, 3.014, 16.697], [6.686, 9.664, 19.23], [2.687, 3.982, 18.622], [7.425, 8.481, 16.196], [10.018, 6.518, 19.137], [9.248, 1.277, 12.646], [1.383, 2.785, 18.072], [6.936, 2.361, 13.296], [10.195, 9.39, 19.147], [8.681, 9.635, 14.066], [0.93, 6.874, 14.274], [10.044, 8.614, 16.208], [4.824, 7.9, 14.868], [0.947, 7.637, 15.887], [4.062, 9.118, 15.846], [8.418, 9.138, 20.94], [8.486, 9.596, 15.922], [6.36, 4.642, 16.169], [4.994, 5.234, 17.192], [4.77, 9.19, 17.335], [6.174, 10.294, 13.279], [2.987, 9.457, 19.137]]}, "run_times": ["melt and quench of 2 cells with the learned potential PET-MAD, 64 runs (172 atoms): 3,737 to 7,446 s each on 4 vCPUs (AMD EPYC, Intel Xeon).", "r²SCAN relaxation, 128 runs (172 atoms): 113 to 1,363 s each on 16 vCPUs (AMD EPYC, Intel Xeon).", "HSE06 single point, 4 runs (172 atoms): 660 to 1,230 s each on 16 vCPUs (AMD EPYC, Intel Xeon)."]}